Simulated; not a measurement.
{"series": "desorption of a group V dimer, as the top layers change (reaction: 2 As (top layer) → As₂(g) + a dimer vacancy; crystal: Ge; face: (001)-2×1; cover of the other sites: none; at the two atoms of one dimer (bare As and bare As))", "what_changes": "the top layers", "about": "These values are gathered from the members' own records, and the series may have further members that aren't given here. A pair of members is compared in the methods that have both. The methods disagree on it if two put it in opposite orders, each by more than any stated margin, and it's otherwise too close to tell if one is within that margin. Signs are counted likewise. A percentage is null where the mean size is within the margin. Agreement between methods doesn't show that they're right.", "quantities": [{"quantity": "the largest rise on the whole way from the reactants to the products, any desorption included, in eV", "methods_and_checks": ["Plane-wave PAW DFT on slabs in the DFT code, with no zero-point terms. A learned potential proposed the structures, r²SCAN+rVV10 converged them, and any other method is a single point on those. This sort of step hasn't been checked against measurements. Where 17 of our saddles' energies from the gas were set against experiments, mostly for small molecules on silicon and metals, r²SCAN+rVV10 was off by 0.38 eV on average (70% of their mean size), and too low in 16. On the same structures the error was 0.30 eV (55%) in rev-vdW-DF2, 0.28 eV (51%) in RPBE. RPBE has no dispersion term, so can put a state that dispersion binds, as it does a large adsorbed molecule, far too high. The methods' agreement is therefore also counted without it."], "members": [{"member": "one whole layer of the element that leaves", "note": "No saddle was found. Its own record lists a doubt.", "r²SCAN+rVV10": 5.35, "HSE06-D3(BJ)": 5.69, "rev-vdW-DF2": 4.61, "RPBE": 3.93}, {"member": "the crystal's own", "note": "No saddle was found.", "r²SCAN+rVV10": 4.69, "HSE06-D3(BJ)": 5.03, "rev-vdW-DF2": 4.0, "RPBE": 3.31}], "agreement": {"margin": 0.03, "all methods but RPBE": {"on_each_member's_sign": {"agree": 2, "disagree": 0}, "on_each_pair's_order": {"agree": 1, "disagree": 0}}, "all methods": {"on_each_member's_sign": {"agree": 2, "disagree": 0}, "on_each_pair's_order": {"agree": 1, "disagree": 0}}, "HSE06-D3(BJ) against r²SCAN+rVV10": {"on_each_member's_sign": {"agree": 2, "disagree": 0}, "on_each_pair's_order": {"agree": 1, "disagree": 0}, "mean_difference": 0.34, "mean_absolute_difference_as_percent_of_the_mean_size": 6.8, "mean_absolute_difference_in_changes_between_members_as_percent_of_their_mean_size": 0.0}, "rev-vdW-DF2 against r²SCAN+rVV10": {"on_each_member's_sign": {"agree": 2, "disagree": 0}, "on_each_pair's_order": {"agree": 1, "disagree": 0}, "mean_difference": -0.715, "mean_absolute_difference_as_percent_of_the_mean_size": 14.2, "mean_absolute_difference_in_changes_between_members_as_percent_of_their_mean_size": 7.6}, "RPBE against r²SCAN+rVV10": {"on_each_member's_sign": {"agree": 2, "disagree": 0}, "on_each_pair's_order": {"agree": 1, "disagree": 0}, "mean_difference": -1.4, "mean_absolute_difference_as_percent_of_the_mean_size": 27.9, "mean_absolute_difference_in_changes_between_members_as_percent_of_their_mean_size": 6.1}}}, {"quantity": "the reaction energy, in eV", "methods_and_checks": ["Plane-wave PAW DFT on slabs in the DFT code, with no zero-point terms. A learned potential proposed the structures, r²SCAN+rVV10 converged them, and any other method is a single point on those. This sort of step hasn't been checked against measurements. Where 17 of our saddles' energies from the gas were set against experiments, mostly for small molecules on silicon and metals, r²SCAN+rVV10 was off by 0.38 eV on average (70% of their mean size), and too low in 16. On the same structures the error was 0.30 eV (55%) in rev-vdW-DF2, 0.28 eV (51%) in RPBE. RPBE has no dispersion term, so can put a state that dispersion binds, as it does a large adsorbed molecule, far too high. The methods' agreement is therefore also counted without it."], "members": [{"member": "one whole layer of the element that leaves", "note": "Its own record lists a doubt.", "r²SCAN+rVV10": 5.35, "HSE06-D3(BJ)": 5.69, "rev-vdW-DF2": 4.61, "RPBE": 3.93}, {"member": "the crystal's own", "r²SCAN+rVV10": 4.69, "HSE06-D3(BJ)": 5.03, "rev-vdW-DF2": 4.0, "RPBE": 3.31}], "agreement": {"margin": 0.03, "all methods but RPBE": {"on_each_member's_sign": {"agree": 2, "disagree": 0}, "on_each_pair's_order": {"agree": 1, "disagree": 0}}, "all methods": {"on_each_member's_sign": {"agree": 2, "disagree": 0}, "on_each_pair's_order": {"agree": 1, "disagree": 0}}, "HSE06-D3(BJ) against r²SCAN+rVV10": {"on_each_member's_sign": {"agree": 2, "disagree": 0}, "on_each_pair's_order": {"agree": 1, "disagree": 0}, "mean_difference": 0.34, "mean_absolute_difference_as_percent_of_the_mean_size": 6.8, "mean_absolute_difference_in_changes_between_members_as_percent_of_their_mean_size": 0.0}, "rev-vdW-DF2 against r²SCAN+rVV10": {"on_each_member's_sign": {"agree": 2, "disagree": 0}, "on_each_pair's_order": {"agree": 1, "disagree": 0}, "mean_difference": -0.715, "mean_absolute_difference_as_percent_of_the_mean_size": 14.2, "mean_absolute_difference_in_changes_between_members_as_percent_of_their_mean_size": 7.6}, "RPBE against r²SCAN+rVV10": {"on_each_member's_sign": {"agree": 2, "disagree": 0}, "on_each_pair's_order": {"agree": 1, "disagree": 0}, "mean_difference": -1.4, "mean_absolute_difference_as_percent_of_the_mean_size": 27.9, "mean_absolute_difference_in_changes_between_members_as_percent_of_their_mean_size": 6.1}}}]}